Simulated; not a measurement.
{"formula": "Li4ZnCl6", "space_group": "Cc", "property": "refractive index and optical absorption", "method": {"name": "r²SCAN by independent particles, moved to HSE06's gap, without excitons, local fields, phonons or spin–orbit coupling", "program": "dft", "known_error": "In our tests on 54 crystals with direct gaps over 1.2 eV, it missed the refractive index measured below the gap by 3% on average, while Abbe numbers were about a quarter too high, and absorption near the edge was often only half the measured."}, "notes": ["The onsets rest on HSE06's gap, which is too narrow in such halides, and leave out excitons, which lower a real edge and so take back part of that error. In our tests on five, that gap lay from 1.5 eV under the measured edge of absorption to 0.3 above it.", "The remaining notes are on the crystal's structure and ground state.", "The gap of a halide in r²SCAN is typically 25 to 35% too narrow, by our tests."], "structure": {"cell": {"a": 11.684, "b": 7.05, "c": 12.239, "beta": 107.24}, "sites": [["Li", "4a", 0, 0.0441, 0], ["Li", "4a", 0.1508, 0.3852, 0.5321], ["Li", "4a", 0.1723, 0.1569, 0.8286], ["Li", "4a", 0.3366, 0.2431, 0.1728], ["Zn", "4a", 0.4105, 0.2732, 0.7551], ["Cl", "4a", 0.0328, 0.2164, 0.6403], ["Cl", "4a", 0.0948, 0.1611, 0.3704], ["Cl", "4a", 0.1615, 0.2769, 0.0108], ["Cl", "4a", 0.3003, 0.4913, 0.3012], ["Cl", "4a", 0.3508, -0.0015, 0.8142], ["Cl", "4a", 0.3612, 0.2674, 0.5653]], "relaxed_in": "r²SCAN", "starting_structure": "a calculated one from the Alexandria database"}, "values": {"refractive_index_at_long_wavelengths": 1.63, "electronic_permittivity": 2.66, "refractive_index_at_589_nm": 1.65, "refractive_index_at_589_nm_by_polarisation": {"at 15° from a": 1.64, "along b": 1.65, "at 32° from c": 1.66}, "birefringence_at_long_wavelengths": 0.015, "birefringence_at_589_nm": 0.016, "abbe_number": 48, "onset_of_direct_absorption_at_1_per_μm_eV": 6.52, "onset_above_band_gap_eV": 0.02, "onset_of_direct_absorption_at_10_per_μm_eV": 7.03, "direct_absorption_at_589_nm_per_μm": 0, "efficiency_of_an_ideal_solar_cell_0.5_μm_thick_by_direct_absorption_percent": 0.0}, "ground_state": {"method": "r²SCAN", "program": "dft", "energy_above_hull_meV_per_atom": 41, "magnetic_order": "none"}, "notes_on_the_results": {"notes": ["Every transition is moved up by 0.78 eV, which makes the least direct gap 6.50 eV, as in HSE06. That is also its band gap.", "The transition across r²SCAN's least direct gap, at Γ, is allowed: its Kane energy 2|p|²/m is 4.61 eV, as a mean over polarisations. That is summed over the 2 transitions within about 0.03 eV of the lowest. Another strong transition lies only 0.12 eV higher, and isn't counted.", "Some polarisation reaches 1 per μm at 6.51 eV, and at 6.62 eV all of them do, a spread of 0.12 eV. The first polarisation lies at 27° from c and the last at 46° from a, 89° apart.", "Up to 14 eV, the mean ε₂, smoothed by 0.1 eV, has peaks of 1.7 at 7.9 eV, 4.2 at 9.8 eV and 4.4 at 11.2 eV."]}, "run_times": {"this_property": ["HSE06 single point with band energies (22 atoms, 15 k-points, bands at 5 k-points): 24 s on 16 vCPUs (Intel Xeon).", "r²SCAN single point with independent-particle optics (22 atoms, 32 k-points, 164 bands, k·p interpolation between the k-points): 3.2 min on 4 vCPUs (Intel Xeon).", "r²SCAN single point with independent-particle optics (22 atoms, 32 k-points, 1 k-point for the optics, 58 empty bands): 77 s on 4 vCPUs (Intel Xeon).", "Together these used 24 vCPU-minutes."]}}